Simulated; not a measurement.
{"guest": "F", "face": "Nb(110)", "about": "F on the face and between the atoms under it. That bears on whether it gathers at the face of a growing film of Nb, or is buried in it.", "coverage": "1 F atom in the cell, or 1.6 on each nm²", "method": "Plane-wave PAW DFT in VASP 6.6.1, with its usual datasets at 450 eV. rev-vdW-DF2 made the structures, from the proposals of the learned potential PET-MAD. RPBE, BEEF-vdW and r²SCAN+rVV10 are single points on those, with all lengths scaled to each one's own lattice. The face is an ideal one, in a small cell with no other defect, and energies are electronic unless they say otherwise. The slab is Nb48, 11.6 Å thick with its lowest 16 atoms held, in a cell of 0.61 nm² by 25.1 Å. Its k-mesh is 3×3 for structures and 4×4 shifted for energies, which are extrapolated from a Gaussian smearing of 0.2 eV, and have a dipole correction. The slab's runs have no spin, and each state was tested for a magnet from one start in rev-vdW-DF2. Against rev-vdW-DF2's, lengths are +1.2% in RPBE, +0.8% in BEEF-vdW, +0.1% in r²SCAN+rVV10. A depth is measured from the surface that a ball of radius 4 Å traces as it rolls over the film's nuclei. An atom is on the face where that is negative, shallow down to 2.15 Å, and deep from there to 4.3 Å.", "search": "PET-MAD relaxed 66 starts of the atom, on the face and under it, and found 6 minima that leave the other atoms on their sites. DFT relaxed the lowest few of each zone, and also started in up to three shallow holes where PET-MAD has no minimum. A zone's state is the lowest that ended there. Any structure in which whole planes of the film had slid was set aside, even if lower, since these values are for the unfaulted film. PET-MAD then tried 3 bands between near minima, and 48 pushes of the atom. A top is the highest saddle that DFT converged on the lowest route that was found between two states, and was followed down on both sides. A route may begin at any site on the face whose depth is less than −0.8 Å, since moves along the face are taken to be easier. A lower state or route may exist, and a hop this near the face needn't have the bulk's barrier.", "known_errors": ["Our check against measurements, mostly quoted ones, had only lone atoms in pure metals, with no halogen and only two on a lattice site. It added the interstitials' zero-point energies. For the deepest H's energy against the enthalpy of solution in the bulk, in 14 cases (H), rev-vdW-DF2 was off by a mean 0.11 eV (24% of their mean size), and by 21% in the changes between them, which met our mark. The first figure is 42% in RPBE, 52% in BEEF-vdW and 23% in r²SCAN+rVV10. For the face's state against the deepest, beside the enthalpy of segregation, in 15 cases (C, S, Si and H), rev-vdW-DF2 was off by a mean 0.29 eV (23% of their mean size), and by 56% in the changes between them, which missed our mark. The first figure is 25% in RPBE, 25% in BEEF-vdW and 30% in r²SCAN+rVV10. Those on a lattice site were off by 0.70 eV (50%) and 0.75 eV (79%), against measurements that we had marked beforehand as weak.", "For the barriers against measured ones, most of which are of diffusion in the bulk and were set beside the inner hop's, in 15 cases (C, H, N and O), rev-vdW-DF2 was off by a mean 0.24 eV (18% of their mean size), and by 34% in the changes between them, which missed our mark. The first figure is 17% in RPBE, 19% in BEEF-vdW and 19% in r²SCAN+rVV10.", "In random samples, the differences between a case's states and tops moved by a mean 0.01 eV (1% of their mean size) and at most 0.10 eV, in 174 cases, with two more k-points each way in rev-vdW-DF2. Lone atoms' formation energies then moved by a mean 0.01 eV (1% of their mean size) and at most 0.14 eV, in 171 cases. The Bader charges' grid wasn't tested.", "Our DFT code, a second code with its own datasets, differed on the energies between states and tops by a mean 0.02 eV (1% of their mean size) and at most 0.14 eV, in 122 cases, and in r²SCAN+rVV10 by a mean 0.02 eV (1% of their mean size) and at most 0.15 eV, in 122 cases. It didn't repeat the formation energies.", "On lattice sites, a larger slab moved those differences in rev-vdW-DF2 by a mean 0.11 eV (13% of their mean size) and at most 0.53 eV, in 18 cases, and the formation energies by a mean 0.09 eV (5% of their mean size) and at most 0.59 eV, in 20 cases.", "Between the atoms, a larger slab moved those differences in rev-vdW-DF2 by a mean 0.08 eV (4% of their mean size) and at most 0.37 eV, in 9 cases, and the formation energies by a mean 0.05 eV (4% of their mean size) and at most 0.20 eV, in 9 cases.", "With three times the starts, on the same potential, 1 of 119 states and 1 of 15 tops were new or over 0.05 eV lower."], "states": {"on the face": {"formation_energy_eV": {"from": "HF less ½ H2, in the gas", "rev-vdW-DF2": -2.05, "RPBE": -1.71, "BEEF-vdW": -2.0, "r²SCAN+rVV10": -2.33, "range": "0.62 eV, 31% of their mean size", "signs": "agree"}, "in_rev-vdW-DF2": {"depth_Å": -1.78, "height_over_the_clean_face's_outermost_atoms_Å": 1.42, "nearest_neighbours_Å": {"Nb": [2.24, 2.24, 2.27]}, "bader_charge_e": -0.79, "largest_move_of_a_film_atom_Å": 0.1, "strain_energy_of_the_film_without_its_guests_on_the_structures_mesh_eV": 0.06, "wavenumbers_cm-1": "170 216 338", "it_and_its_neighbours_Å": "F 0.00 0.00 1.42; Nb -1.72 0.43 0.06; Nb 0.98 -1.48 0.06; Nb 1.02 1.45 0.01"}}, "shallow": {"formation_energy_eV": {"from": "HF less ½ H2, in the gas", "rev-vdW-DF2": 1.65, "RPBE": 2.09, "BEEF-vdW": 1.79, "r²SCAN+rVV10": 1.2, "range": "0.89 eV, 53% of their mean size", "signs": "agree"}, "energy_over_that_on_the_face_eV": {"rev-vdW-DF2": 3.7, "RPBE": 3.8, "BEEF-vdW": 3.79, "r²SCAN+rVV10": 3.52, "range": "0.28 eV, 8% of their mean size", "signs": "agree"}, "in_rev-vdW-DF2": {"depth_Å": 2.12, "height_over_the_clean_face's_outermost_atoms_Å": -2.18, "nearest_neighbours_Å": {"Nb": [2.07, 2.07, 2.26, 2.35, 2.35, 2.47]}, "bader_charge_e": -0.86, "largest_move_of_a_film_atom_Å": 0.43, "strain_energy_of_the_film_without_its_guests_on_the_structures_mesh_eV": 1.51, "wavenumbers_cm-1": "178 202 578", "it_and_its_neighbours_Å": "F 0.00 0.00 -2.18; Nb -1.69 1.19 -2.17; Nb 1.69 -1.19 -2.17; Nb 0.00 0.00 0.07; Nb 1.35 1.91 -2.18; Nb -1.35 -1.92 -2.18; Nb 0.00 0.00 -4.65"}}, "deep": {"formation_energy_eV": {"from": "HF less ½ H2, in the gas", "rev-vdW-DF2": 0.81, "RPBE": 1.29, "BEEF-vdW": 0.97, "r²SCAN+rVV10": 0.37, "range": "0.92 eV, 107% of their mean size", "signs": "agree"}, "energy_over_that_on_the_face_eV": {"rev-vdW-DF2": 2.85, "RPBE": 3.0, "BEEF-vdW": 2.97, "r²SCAN+rVV10": 2.7, "range": "0.30 eV, 10% of their mean size", "signs": "agree"}, "in_rev-vdW-DF2": {"depth_Å": 3.16, "height_over_the_clean_face's_outermost_atoms_Å": -3.38, "nearest_neighbours_Å": {"Nb": [2.09, 2.1, 2.33, 2.33, 2.39, 2.39]}, "bader_charge_e": -0.87, "largest_move_of_a_film_atom_Å": 0.54, "strain_energy_of_the_film_without_its_guests_on_the_structures_mesh_eV": 1.26, "wavenumbers_cm-1": "203 218 536", "it_and_its_neighbours_Å": "F 0.00 0.00 -3.38; Nb 0.81 1.15 -1.83; Nb -0.87 -1.24 -4.83; Nb -0.70 1.89 -4.54; Nb 2.02 -0.03 -4.54; Nb -2.04 0.00 -2.13; Nb 0.68 -1.92 -2.13"}}}, "barriers": {"rates": "By transition-state theory for one atom, at kT/h over the highest in free energy of the top and the two states, with no tunnelling or count of equivalent paths. Only that atom vibrates, harmonically and as in rev-vdW-DF2, with modes under 50 cm⁻¹ raised to that. At a top it has the two modes across its own motion.", "°C": [200, 300, 400], "from the face to the shallow state": {"route": "PET-MAD's route has 1 saddle.", "inward": {"barrier_eV": {"rev-vdW-DF2": 3.91, "RPBE": 4.02, "BEEF-vdW": 4.02, "r²SCAN+rVV10": 3.84, "range": "0.18 eV, 5% of their mean size"}, "rev-vdW-DF2_zero_point_change_to_the_top_eV": 0.01, "rev-vdW-DF2_prefactor_at_300_°C_per_s": "2.2e+12", "log10_rate_constant_per_s": {"rev-vdW-DF2": [-29.4, -22.1, -17.0], "RPBE": [-30.5, -23.1, -17.8], "BEEF-vdW": [-30.5, -23.1, -17.8], "r²SCAN+rVV10": [-28.6, -21.5, -16.5], "range": [1.9, 1.6, 1.3]}}, "outward": {"barrier_eV": {"rev-vdW-DF2": 0.21, "RPBE": 0.21, "BEEF-vdW": 0.23, "r²SCAN+rVV10": 0.32, "range": "0.11 eV, 45% of their mean size"}, "rev-vdW-DF2_zero_point_change_to_the_top_eV": 0.0, "rev-vdW-DF2_prefactor_at_300_°C_per_s": "2.9e+12", "log10_rate_constant_per_s": {"rev-vdW-DF2": [10.2, 10.6, 10.9], "RPBE": [10.2, 10.6, 10.9], "BEEF-vdW": [10.1, 10.5, 10.8], "r²SCAN+rVV10": [9.1, 9.7, 10.1], "range": [1.1, 0.9, 0.8]}}, "top_in_rev-vdW-DF2": {"depth_Å": 1.59, "height_over_the_clean_face's_outermost_atoms_Å": -1.6, "nearest_neighbours_Å": {"Nb": [2.08, 2.08, 2.08, 2.19]}, "bader_charge_e": -0.85, "largest_move_of_a_film_atom_Å": 0.46, "strain_energy_of_the_film_without_its_guests_on_the_structures_mesh_eV": 1.54, "wavenumbers_cm-1": "383 518", "it_and_its_neighbours_Å": "F 0.00 0.00 -1.60; Nb -1.39 1.40 -2.26; Nb 1.78 -0.84 -2.26; Nb 0.30 0.43 0.41; Nb -1.22 -1.72 -2.19"}, "minima_on_its_two_sides_in_rev-vdW-DF2": {"outer": {"is": "on the face", "depth_Å": -1.78, "eV_against_the_top_on_the_structures_mesh": -3.93}, "inner": {"is": "shallow", "depth_Å": 2.14, "eV_against_the_top_on_the_structures_mesh": -0.16}}}, "from the shallow state to the deep state": {"route": "PET-MAD's route has 2 saddles, of which DFT tried the highest 2.", "inward": {"barrier_eV": {"rev-vdW-DF2": 0.0, "RPBE": 0.01, "BEEF-vdW": 0.0, "r²SCAN+rVV10": 0.01, "range": "0.01 eV, of values near zero"}, "rev-vdW-DF2_zero_point_change_to_the_top_eV": -0.01, "rev-vdW-DF2_prefactor_at_300_°C_per_s": "4.3e+12", "log10_rate_constant_per_s": {"rev-vdW-DF2": [12.7, 12.7, 12.7], "RPBE": [12.7, 12.7, 12.7], "BEEF-vdW": [12.7, 12.7, 12.7], "r²SCAN+rVV10": [12.6, 12.6, 12.6], "range": [0.1, 0.1, 0.1]}}, "outward": {"barrier_eV": {"rev-vdW-DF2": 0.85, "RPBE": 0.8, "BEEF-vdW": 0.82, "r²SCAN+rVV10": 0.83, "range": "0.05 eV, 6% of their mean size"}, "rev-vdW-DF2_zero_point_change_to_the_top_eV": -0.01, "rev-vdW-DF2_prefactor_at_300_°C_per_s": "4.8e+12", "log10_rate_constant_per_s": {"rev-vdW-DF2": [3.7, 5.3, 6.4], "RPBE": [4.2, 5.7, 6.8], "BEEF-vdW": [4.0, 5.6, 6.6], "r²SCAN+rVV10": [3.9, 5.4, 6.5], "range": [0.5, 0.4, 0.4]}}, "top_in_rev-vdW-DF2": {"depth_Å": 2.25, "height_over_the_clean_face's_outermost_atoms_Å": -2.32, "nearest_neighbours_Å": {"Nb": [2.07, 2.07, 2.34, 2.35, 2.35, 2.39]}, "bader_charge_e": -0.87, "largest_move_of_a_film_atom_Å": 0.43, "strain_energy_of_the_film_without_its_guests_on_the_structures_mesh_eV": 1.48, "wavenumbers_cm-1": "205 576", "it_and_its_neighbours_Å": "F 0.00 0.00 -2.32; Nb -1.68 1.19 -2.15; Nb 1.68 -1.19 -2.15; Nb 0.00 0.00 -4.65; Nb 1.35 1.91 -2.19; Nb -1.35 -1.91 -2.19; Nb 0.00 0.00 0.07"}, "minima_on_its_two_sides_in_rev-vdW-DF2": {"outer": "Not found, as both descents ended in the other side's minimum.", "inner": {"is": "deep", "depth_Å": 2.74, "eV_against_the_top_on_the_structures_mesh": -0.12}}}}, "run_times": ["rev-vdW-DF2 single points on a crystal at several volumes in VASP (1 atoms): 382 s on 16 vCPUs (AMD EPYC).", "RPBE single points on a crystal at several volumes in VASP (1 atoms): 25 s on 16 vCPUs (Intel Xeon).", "BEEF-vdW single points on a crystal at several volumes in VASP (1 atoms): 380 s on 16 vCPUs (AMD EPYC).", "r²SCAN+rVV10 single points on a crystal at several volumes in VASP (1 atoms): 96 s on 16 vCPUs (AMD EPYC).", "a search with the learned potential PET-MAD, 6 runs (48 to 49 atoms): 16 to 405 s each on 16 vCPUs (AMD EPYC, Intel Xeon).", "rev-vdW-DF2 relaxation of a slab in VASP, with the learned potential PET-MAD choosing the steps, 12 runs (48 to 49 atoms): 1,000 to 5,768 s each on 16 vCPUs (AMD EPYC, Intel Xeon).", "rev-vdW-DF2 single point on a slab in VASP, with Bader's charges by critic2, 6 runs (48 to 49 atoms): 646 to 1,199 s each on 16 vCPUs (AMD EPYC).", "RPBE, BEEF-vdW and r²SCAN+rVV10 single points on a slab in VASP, 6 runs (48 to 49 atoms): 3,483 to 5,971 s each on 16 vCPUs (AMD EPYC, Intel Xeon).", "rev-vdW-DF2 test for spin in VASP (48 atoms): 1,740 s on 16 vCPUs (AMD EPYC).", "rev-vdW-DF2 test for spin, force constants of a guest, and single point without it in VASP, 5 runs (49 atoms): 3,049 to 5,804 s each on 16 vCPUs (AMD EPYC, Intel Xeon).", "rev-vdW-DF2 search for a saddle in VASP, with the learned potential PET-MAD choosing the steps, 3 runs (49 atoms): 2,441 to 3,114 s each on 16 vCPUs (AMD EPYC, Intel Xeon).", "rev-vdW-DF2 relaxations from a saddle's two sides in VASP, with the learned potential PET-MAD choosing the steps, 2 runs (49 atoms): 4,129 to 8,025 s each on 16 vCPUs (AMD EPYC, Intel Xeon).", "rev-vdW-DF2 band between two minima in VASP, with the learned potential PET-MAD choosing the steps (49 atoms): 21,849 s on 32 vCPUs (AMD EPYC).", "rev-vdW-DF2 relaxation of a molecule, and its single points in four functionals, in VASP, 2 runs (2 atoms): 132 to 278 s each on 16 vCPUs (AMD EPYC, Intel Xeon)."]}